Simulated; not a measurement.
{"formula": "CsNbSe3", "space_group": "Cmc2_1", "property": "electric field gradients and quadrupole couplings", "method": {"name": "r²SCAN+rVV10", "program": "dft", "known_error": "In our tests on 74 crystals, 83 quadrupole couplings of various elements lay typically 10% from the measured ones, and within 25% four times in five, though small ones can be far off."}, "notes": ["The gradients are for atoms at rest. Vzz is the tensor's principal value of largest size. A coupling is the size of eQVzz/h, for the isotope's tabulated quadrupole moment Q (Stone, IAEA, INDC(NDS)-0833, 2021). A site's number counts its element's sites in the structure's order."], "caution": "The crystal's structure or ground state is in some doubt; see the notes after the results.", "values": {"sites": {"Cs": {"Vzz_1e21_V_per_m2": 3.15, "asymmetry": 0.11, "isotope": "133Cs", "quadrupole_coupling_size_MHz": 0.262, "highest_NQR_line_MHz": 0.056}, "Nb": {"Vzz_1e21_V_per_m2": -6.26, "asymmetry": 0.17, "Vzz_axis": "at 60° to its shortest bond (to Se)", "isotope": "93Nb", "quadrupole_coupling_size_MHz": 48.4, "highest_NQR_line_MHz": 8.05}, "Se1": {"Vzz_1e21_V_per_m2": 11.0, "asymmetry": 0.64}, "Se2": {"Vzz_1e21_V_per_m2": 15.0, "asymmetry": 0.4}}}, "structure": {"cell": {"a": 7.546, "b": 12.975, "c": 6.169}, "sites": [["Cs", "4a", 0, 0.1584, 0], ["Nb", "4a", 0, 0.4718, 0.22], ["Se", "4a", 0, 0.3457, 0.5256], ["Se", "8b", 0.2398, 0.4131, 0.9928]], "relaxed_in": "r²SCAN+rVV10", "starting_structure": "a calculated one from the Alexandria database"}, "ground_state": {"method": "r²SCAN+rVV10", "program": "dft", "energy_above_hull_meV_per_atom": 0, "magnetic_order": "none"}, "notes_on_the_results": {"notes": ["By Löwdin's projections, Nb's d orbitals hold 3.93 electrons, and dxy + dx²−y² − (dxz + dyz)/2 − dz² is −0.12, with z along the axis of Vzz. These counts move charge from anions to cations, so they compare only between sites with like neighbours, and to about 0.03 electron. A positive imbalance makes Vzz more positive, but uneven p orbitals, which aren't counted, often outweigh it.", "The remaining notes are on the crystal's structure and ground state.", "In r²SCAN+rVV10, a gap as narrow as this crystal's is often half the real one, or less."]}, "run_times": {"this_property": ["r²SCAN+rVV10 single point with electric field gradients (10 atoms, 120 k-points): 48 s on 4 vCPUs (Intel Xeon).", "r²SCAN+rVV10 single point (10 atoms, 120 k-points): 64 s on 4 vCPUs (Intel Xeon).", "Together these used 7.5 vCPU-minutes."]}}